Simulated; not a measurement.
{"formula": "FePt6Au", "space_group": "P4/mmm", "property": "electric field gradients and quadrupole couplings", "method": {"name": "r²SCAN", "program": "dft", "known_error": "These runs use the DFT code's usual PAW data, as the ground state did."}, "notes": ["The gradients are for atoms at rest. Vzz is the tensor's principal value of largest size. A coupling is the size of eQVzz/h, for the isotope's tabulated quadrupole moment Q (Stone, IAEA, INDC(NDS)-0833, 2021). A site's number counts its element's sites in the structure's order.", "Spin–orbit coupling is left out, which can move the gradients at and beside Pt and Au. In our tests it moved some heavy elements' by next to nothing, and Bi's in Bi₂Se₃ by over half.", "The gradients are those of the magnetic state, whose order, uneven filling of the orbitals or slight distortion can give a site a gradient or an asymmetry that the structure's symmetry forbids. Where it makes a site's atoms differ, the largest is given. An NQR line leaves out the hyperfine field of that order, which would split it.", "The remaining notes are on the crystal's structure and ground state.", "r²SCAN puts the magnetic metals Cr, Fe and Co too low in energy beside many of their compounds, so one that has been made can seem unstable, most of all where that element is among its competing phases.", "r²SCAN can give a metal moments that are too large, or that the real one lacks, and can choose the wrong order."], "caution": "Some of these results are doubtful; see the notes after them.", "structure": {"cell": {"a": 3.932, "c": 7.881}, "sites": [["Fe", "1a", 0, 0, 0], ["Pt", "1c", 0.5, 0.5, 0], ["Pt", "1d", 0.5, 0.5, 0.5], ["Pt", "4i", 0, 0.5, 0.2375], ["Au", "1b", 0, 0, 0.5]], "relaxed_in": "r²SCAN", "starting_structure": "a calculated one from the Alexandria database"}, "values": {"sites": {"Fe": {"Vzz_1e21_V_per_m2": -0.39, "asymmetry": 0.0}, "Pt1": {"Vzz_1e21_V_per_m2": -5.85, "asymmetry": 0.0}, "Pt2": {"Vzz_1e21_V_per_m2": 3.19, "asymmetry": 0.0}, "Pt3": {"Vzz_1e21_V_per_m2": -2.96, "asymmetry": 0.23}, "Au": {"Vzz_1e21_V_per_m2": 3.87, "asymmetry": 0.0, "Vzz_axis": "along c", "isotope": "197Au", "quadrupole_coupling_size_MHz": 51.2, "highest_NQR_line_MHz": 25.6}}}, "ground_state": {"method": "r²SCAN", "program": "dft", "energy_above_hull_meV_per_atom": 32, "magnetic_order": "ferromagnetic"}, "notes_on_the_results": {"notes": ["By Löwdin's projections in the DFT code, Au's d orbitals hold 9.66 electrons, and dxy + dx²−y² − (dxz + dyz)/2 − dz² is −0.02, with z along the axis of Vzz. These counts move charge from anions to cations, so they compare only between sites with like neighbours, and to about 0.03 electron. A positive imbalance makes Vzz more positive, but uneven p orbitals, which aren't counted, often outweigh it.", "The gradient at Pt1, Pt2 and Pt3 is what is left of large parts that cancel.", "The gradient at Au is less sure than the known error says. Those of linear gold(I) were 11 to 38% too small, and those of square-planar gold(III) up to 1.9 mm/s off, most of all where the measured one is near zero.", "At Fe, Pt1, Pt2 and Pt3, a coarser mesh of k-points may change the gradient by up to a quarter, or by 0.04 × 10²¹ V/m² where it is small.", "We haven't compared a gradient at Pt1, Pt2 and Pt3 with measurement, so the known error doesn't cover it."]}, "run_times": {"this_property": ["r²SCAN single point with electric field gradients, 3 runs (8 atoms, 3,150 k-points, spin-polarised): 33 to 56 s each on 16 vCPUs (Intel Xeon), summing to 2.2 min.", "r²SCAN search for the lowest filling of the orbitals with electric field gradients (8 atoms, 3,150 k-points, spin-polarised): 1.7 min on 16 vCPUs (Intel Xeon).", "r²SCAN single point with electric field gradients on a coarser k-mesh as a check, 3 runs (8 atoms, 1,536 k-points, spin-polarised): 65 to 91 s each on 4 vCPUs (Intel Xeon), summing to 3.9 min.", "r²SCAN search for the lowest filling of the orbitals with electric field gradients on a coarser k-mesh as a check (8 atoms, 1,536 k-points, spin-polarised): 2.1 min on 4 vCPUs (Intel Xeon).", "r²SCAN single point (8 atoms, 810 k-points, spin-polarised): 1.7 min on 4 vCPUs (AMD EPYC).", "Together these used 93 vCPU-minutes."]}}